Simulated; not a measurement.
{"material": "amorphous Nb₀.₆Zr₀.₄O₂.₃ on GaN", "family": "amorphous insulators on GaN and silicon carbide", "design": {"channel": "GaN", "host": "Nb", "guest": "Zr", "share": 0.4, "nitrogen": 0}, "what": "one periodic stack of amorphous Nb₀.₆Zr₀.₄O₂.₃ and GaN(0001), with two interfaces", "formula": "Ga120Nb18Zr12H18N120O78", "method": "Quenched from the melt with the learned potential PET-MAD, and partly relaxed in r²SCAN with the channel's inner planes held. The barriers use this stack's line-up, HSE06 edges for the channel, and dielectric-dependent PBE0 edges for the vibrating glass. The channel is two mirrored halves, whose backs are capped with hydrogen and face each other across a gap.", "check_against_measurements": {"summary": "Barriers for holes were compared with 18 photoemission values from three groups, mostly of simple oxides on GaN. A change of insulator within one group's values was 0.63 eV off, against 1.03 eV for predicting no change, but among the metal oxides alone it was hardly better than predicting no change. Barriers for electrons failed the same check (1.6 eV off, no better than no change), and oxynitrides, the interface's own dipole and the other properties are unchecked.", "properties": {"barrier for holes": {"bar": "missed, with an error in a change of 0.63 eV, where 0.5 was allowed and predicting no change gives 1.03", "least_change_taken_as_resolved": "0.65 eV"}}, "failed": {"barrier for electrons": "an error in a change of 1.63 eV, against a bar of 0.50 and 1.60 for predicting no change"}}, "known_limit": "Against 12 measured cases on GaN and SiC, ten of this method's conduction edges were within about 0.8 eV, as often high as low. MgO's was about 3 eV too low, and that of an oxide of Al and Ti 1.5 eV too high. So a change in the barrier for electrons between insulators was no better than predicting none.", "caveats": ["By our own rule, a cell is partly crystallised if its cations' strongest Bragg peak is over half a perfect crystal's. Glassy ones have 0.15 to 0.4 of it, and some lie between.", "The hybrid's gaps of these glasses can miss those of real films by about 2 eV either way. Silica's is 9.9 eV against a measured 8.9 (Afanas'ev and Stesmans, 2000), and MgO's barriers on GaN are 2.3 eV for holes and 0.1 for electrons, against a measured 1.2 and 2.8 (Supardan and colleagues, 2019)."], "quench_ps": 13.8, "partly_crystallised": false, "strongest_bragg_peak_of_the_cations": 0.273, "barriers_ev": {"electrons": 0.945, "holes": 1.076}, "r2scan_gap_at_one_k_point_ev": 2.336, "largest_force_left_ev_angstrom": 0.112, "structure_from_learned_potential": {"lattice_angstrom": [[9.567, 5.524, 0.0], [-9.567, 5.524, 0.0], [0.0, 0.0, 46.381]], "sites_fractional": [["Ga", 0.999, 0.5023, 0.6034], ["Ga", 0.1685, 0.8362, 0.6042], ["Ga", 0.0046, 0.003, 0.6059], ["Ga", 0.168, 0.3344, 0.6032], ["Ga", 0.3341, 0.6698, 0.6049], ["Ga", 0.338, 0.1713, 0.6059], ["Ga", 0.501, 0.505, 0.6049], ["Ga", 0.6673, 0.8359, 0.6035], ["Ga", 0.5009, 0.0008, 0.6039], ["Ga", 0.6698, 0.3358, 0.6034], ["Ga", 0.8303, 0.6658, 0.6071], ["Ga", 0.8317, 0.1637, 0.6029], ["N", 0.1671, 0.6683, 0.5912], ["N", 0.3352, 0.004, 0.5909], ["N", 0.1713, 0.1696, 0.5911], ["N", 0.3327, 0.5028, 0.5911], ["N", 0.4989, 0.8342, 0.5901], ["N", 0.5017, 0.3385, 0.5914], ["N", 0.6675, 0.6693, 0.5911], ["N", 0.8382, 0.0009, 0.5908], ["N", 0.6671, 0.1657, 0.5902], ["N", 0.8347, 0.5038, 0.5906], ["N", 0.9989, 0.8323, 0.5924], ["N", 0.9986, 0.3331, 0.5906], ["Ga", 0.1671, 0.6671, 0.5489], ["Ga", 0.3337, 0.0009, 0.549], ["Ga", 0.1674, 0.1666, 0.5491], ["Ga", 0.3336, 0.5007, 0.5489], ["Ga", 0.4997, 0.8334, 0.5486], ["Ga", 0.4996, 0.3339, 0.5492], ["Ga", 0.6671, 0.6668, 0.5492], ["Ga", 0.8345, 1.0, 0.5488], ["Ga", 0.6665, 0.1663, 0.5484], ["Ga", 0.8335, 0.5011, 0.5489], ["Ga", 0.9992, 0.8327, 0.5497], ["Ga", 0.9997, 0.3332, 0.5486], ["N", 0.0, 0.5, 0.5351], ["N", 0.1667, 0.8333, 0.5351], ["N", 0.0, 0.0, 0.5351], ["N", 0.1667, 0.3333, 0.5351], ["N", 0.3333, 0.6667, 0.5351], ["N", 0.3333, 0.1667, 0.5351], ["N", 0.5, 0.5, 0.5351], ["N", 0.6667, 0.8333, 0.5351], ["N", 0.5, 0.0, 0.5351], ["N", 0.6667, 0.3333, 0.5351], ["N", 0.8333, 0.6667, 0.5351], ["N", 0.8333, 0.1667, 0.5351], ["Ga", 0.0, 0.5, 0.4929], ["Ga", 0.1667, 0.8333, 0.4929], ["Ga", 0.0, 0.0, 0.4929], ["Ga", 0.1667, 0.3333, 0.4929], ["Ga", 0.3333, 0.6667, 0.4929], ["Ga", 0.3333, 0.1667, 0.4929], ["Ga", 0.5, 0.5, 0.4929], ["Ga", 0.6667, 0.8333, 0.4929], ["Ga", 0.5, 0.0, 0.4929], ["Ga", 0.6667, 0.3333, 0.4929], ["Ga", 0.8333, 0.6667, 0.4929], ["Ga", 0.8333, 0.1667, 0.4929], ["N", 0.1667, 0.6667, 0.4791], ["N", 0.3333, 1.0, 0.4791], ["N", 0.1667, 0.1667, 0.4791], ["N", 0.3333, 0.5, 0.4791], ["N", 0.5, 0.8333, 0.4791], ["N", 0.5, 0.3333, 0.4791], ["N", 0.6667, 0.6667, 0.4791], ["N", 0.8333, 1.0, 0.4791], ["N", 0.6667, 0.1667, 0.4791], ["N", 0.8333, 0.5, 0.4791], ["N", 0.0, 0.8333, 0.4791], ["N", 1.0, 0.3333, 0.4791], ["Ga", 0.1667, 0.6667, 0.437], ["Ga", 0.3333, 1.0, 0.437], ["Ga", 0.1667, 0.1667, 0.437], ["Ga", 0.3333, 0.5, 0.437], ["Ga", 0.5, 0.8333, 0.437], ["Ga", 0.5, 0.3333, 0.437], ["Ga", 0.6667, 0.6667, 0.437], ["Ga", 0.8333, 1.0, 0.437], ["Ga", 0.6667, 0.1667, 0.437], ["Ga", 0.8333, 0.5, 0.437], ["Ga", 0.0, 0.8333, 0.437], ["Ga", 1.0, 0.3333, 0.437], ["N", 0.0, 0.5, 0.4232], ["N", 0.1667, 0.8333, 0.4232], ["N", 0.0, 0.0, 0.4232], ["N", 0.1667, 0.3333, 0.4232], ["N", 0.3333, 0.6667, 0.4232], ["N", 0.3333, 0.1667, 0.4232], ["N", 0.5, 0.5, 0.4232], ["N", 0.6667, 0.8333, 0.4232], ["N", 0.5, 0.0, 0.4232], ["N", 0.6667, 0.3333, 0.4232], ["N", 0.8333, 0.6667, 0.4232], ["N", 0.8333, 0.1667, 0.4232], ["Ga", 0.0, 0.5, 0.381], ["Ga", 0.1667, 0.8333, 0.381], ["Ga", 0.0, 0.0, 0.381], ["Ga", 0.1667, 0.3333, 0.381], ["Ga", 0.3333, 0.6667, 0.381], ["Ga", 0.3333, 0.1667, 0.381], ["Ga", 0.5, 0.5, 0.381], ["Ga", 0.6667, 0.8333, 0.381], ["Ga", 0.5, 0.0, 0.381], ["Ga", 0.6667, 0.3333, 0.381], ["Ga", 0.8333, 0.6667, 0.381], ["Ga", 0.8333, 0.1667, 0.381], ["N", 0.1667, 0.6667, 0.3672], ["N", 0.3333, 1.0, 0.3672], ["N", 0.1667, 0.1667, 0.3672], ["N", 0.3333, 0.5, 0.3672], ["N", 0.5, 0.8333, 0.3672], ["N", 0.5, 0.3333, 0.3672], ["N", 0.6667, 0.6667, 0.3672], ["N", 0.8333, 1.0, 0.3672], ["N", 0.6667, 0.1667, 0.3672], ["N", 0.8333, 0.5, 0.3672], ["N", 0.0, 0.8333, 0.3672], ["N", 1.0, 0.3333, 0.3672], ["H", 0.3333, 1.0, 0.3452], ["H", 0.1667, 0.1667, 0.3452], ["H", 0.3333, 0.5, 0.3452], ["H", 0.5, 0.8333, 0.3452], ["H", 0.6667, 0.6667, 0.3452], ["H", 0.6667, 0.1667, 0.3452], ["H", 0.8333, 0.5, 0.3452], ["H", 0.0, 0.8333, 0.3452], ["H", 1.0, 0.3333, 0.3452], ["Ga", 0.0011, 0.5009, 0.9984], ["Ga", 0.1656, 0.8319, 0.0007], ["Ga", 0.9971, 0.9952, 0.0007], ["Ga", 0.1629, 0.3316, 0.0018], ["Ga", 0.3344, 0.6678, 0.002], ["Ga", 0.3312, 0.1657, 0.0005], ["Ga", 0.4993, 0.5002, 0.0007], ["Ga", 0.6604, 0.8312, 0.9988], ["Ga", 0.501, 0.0008, 0.9997], ["Ga", 0.6689, 0.3338, 0.0005], ["Ga", 0.8341, 0.6648, 0.0004], ["Ga", 0.8331, 0.1658, 0.9992], ["N", 0.1651, 0.6654, 0.0139], ["N", 0.3327, 0.0001, 0.0134], ["N", 0.1625, 0.1635, 0.0142], ["N", 0.332, 0.4979, 0.0147], ["N", 0.501, 0.8362, 0.0149], ["N", 0.501, 0.3333, 0.0135], ["N", 0.6663, 0.667, 0.0129], ["N", 0.8301, 0.9973, 0.0132], ["N", 0.6688, 0.1681, 0.0142], ["N", 0.8352, 0.4996, 0.0142], ["N", 0.9987, 0.8312, 0.0148], ["N", 0.9974, 0.3335, 0.0136], ["Ga", 0.1658, 0.6661, 0.0559], ["Ga", 0.3336, 1.0, 0.0557], ["Ga", 0.1659, 0.1659, 0.0561], ["Ga", 0.3334, 0.4998, 0.0564], ["Ga", 0.501, 0.8344, 0.0562], ["Ga", 0.5006, 0.3334, 0.0558], ["Ga", 0.667, 0.6673, 0.0555], ["Ga", 0.8326, 0.9996, 0.0554], ["Ga", 0.6673, 0.1669, 0.0558], ["Ga", 0.8341, 0.5, 0.0558], ["Ga", 0.9998, 0.833, 0.0563], ["Ga", 0.999, 0.3334, 0.0557], ["N", 0.0, 0.5, 0.0698], ["N", 0.1667, 0.8333, 0.0698], ["N", 0.0, 0.0, 0.0698], ["N", 0.1667, 0.3333, 0.0698], ["N", 0.3333, 0.6667, 0.0698], ["N", 0.3333, 0.1667, 0.0698], ["N", 0.5, 0.5, 0.0698], ["N", 0.6667, 0.8333, 0.0698], ["N", 0.5, 0.0, 0.0698], ["N", 0.6667, 0.3333, 0.0698], ["N", 0.8333, 0.6667, 0.0698], ["N", 0.8333, 0.1667, 0.0698], ["Ga", 0.0, 0.5, 0.112], ["Ga", 0.1667, 0.8333, 0.112], ["Ga", 0.0, 0.0, 0.112], ["Ga", 0.1667, 0.3333, 0.112], ["Ga", 0.3333, 0.6667, 0.112], ["Ga", 0.3333, 0.1667, 0.112], ["Ga", 0.5, 0.5, 0.112], ["Ga", 0.6667, 0.8333, 0.112], ["Ga", 0.5, 0.0, 0.112], ["Ga", 0.6667, 0.3333, 0.112], ["Ga", 0.8333, 0.6667, 0.112], ["Ga", 0.8333, 0.1667, 0.112], ["N", 0.1667, 0.6667, 0.1258], ["N", 0.3333, 1.0, 0.1258], ["N", 0.1667, 0.1667, 0.1258], ["N", 0.3333, 0.5, 0.1258], ["N", 0.5, 0.8333, 0.1258], ["N", 0.5, 0.3333, 0.1258], ["N", 0.6667, 0.6667, 0.1258], ["N", 0.8333, 1.0, 0.1258], ["N", 0.6667, 0.1667, 0.1258], ["N", 0.8333, 0.5, 0.1258], ["N", 0.0, 0.8333, 0.1258], ["N", 1.0, 0.3333, 0.1258], ["Ga", 0.1667, 0.6667, 0.168], ["Ga", 0.3333, 1.0, 0.168], ["Ga", 0.1667, 0.1667, 0.168], ["Ga", 0.3333, 0.5, 0.168], ["Ga", 0.5, 0.8333, 0.168], ["Ga", 0.5, 0.3333, 0.168], ["Ga", 0.6667, 0.6667, 0.168], ["Ga", 0.8333, 1.0, 0.168], ["Ga", 0.6667, 0.1667, 0.168], ["Ga", 0.8333, 0.5, 0.168], ["Ga", 0.0, 0.8333, 0.168], ["Ga", 1.0, 0.3333, 0.168], ["N", 0.0, 0.5, 0.1818], ["N", 0.1667, 0.8333, 0.1818], ["N", 0.0, 0.0, 0.1818], ["N", 0.1667, 0.3333, 0.1818], ["N", 0.3333, 0.6667, 0.1818], ["N", 0.3333, 0.1667, 0.1818], ["N", 0.5, 0.5, 0.1818], ["N", 0.6667, 0.8333, 0.1818], ["N", 0.5, 0.0, 0.1818], ["N", 0.6667, 0.3333, 0.1818], ["N", 0.8333, 0.6667, 0.1818], ["N", 0.8333, 0.1667, 0.1818], ["Ga", 0.0, 0.5, 0.224], ["Ga", 0.1667, 0.8333, 0.224], ["Ga", 0.0, 0.0, 0.224], ["Ga", 0.1667, 0.3333, 0.224], ["Ga", 0.3333, 0.6667, 0.224], ["Ga", 0.3333, 0.1667, 0.224], ["Ga", 0.5, 0.5, 0.224], ["Ga", 0.6667, 0.8333, 0.224], ["Ga", 0.5, 0.0, 0.224], ["Ga", 0.6667, 0.3333, 0.224], ["Ga", 0.8333, 0.6667, 0.224], ["Ga", 0.8333, 0.1667, 0.224], ["N", 0.1667, 0.6667, 0.2378], ["N", 0.3333, 1.0, 0.2378], ["N", 0.1667, 0.1667, 0.2378], ["N", 0.3333, 0.5, 0.2378], ["N", 0.5, 0.8333, 0.2378], ["N", 0.5, 0.3333, 0.2378], ["N", 0.6667, 0.6667, 0.2378], ["N", 0.8333, 1.0, 0.2378], ["N", 0.6667, 0.1667, 0.2378], ["N", 0.8333, 0.5, 0.2378], ["N", 0.0, 0.8333, 0.2378], ["N", 1.0, 0.3333, 0.2378], ["H", 0.3333, 1.0, 0.2598], ["H", 0.1667, 0.1667, 0.2598], ["H", 0.3333, 0.5, 0.2598], ["H", 0.5, 0.8333, 0.2598], ["H", 0.6667, 0.6667, 0.2598], ["H", 0.6667, 0.1667, 0.2598], ["H", 0.8333, 0.5, 0.2598], ["H", 0.0, 0.8333, 0.2598], ["H", 1.0, 0.3333, 0.2598], ["O", 0.8003, 0.6418, 0.6457], ["Nb", 0.2408, 0.6961, 0.8722], ["Nb", 0.0183, 0.8414, 0.9358], ["O", 0.8349, 0.1535, 0.9591], ["O", 0.8849, 0.7233, 0.8561], ["O", 0.1963, 0.1923, 0.7026], ["O", 0.8631, 0.0124, 0.8056], ["O", 0.3556, 0.3071, 0.904], ["Zr", 0.1581, 0.1288, 0.886], ["O", 0.7105, 0.9796, 0.7471], ["O", 0.8556, 0.3503, 0.916], ["O", 1.0, 0.4953, 0.958], ["O", 0.321, 0.5052, 0.6953], ["O", 0.5603, 0.3437, 0.7961], ["Zr", 0.6596, 0.1557, 0.9336], ["Zr", 0.0646, 0.3949, 0.9256], ["O", 0.6999, 0.0274, 0.9107], ["Nb", 0.9959, 0.3333, 0.6602], ["O", 0.7937, 0.4824, 0.8232], ["O", 0.3849, 0.6723, 0.8536], ["O", 0.3564, 0.0181, 0.6887], ["Nb", 0.4195, 0.6187, 0.7752], ["O", 0.0634, 0.8695, 0.6952], ["O", 0.9068, 0.5584, 0.6966], ["Nb", 0.7258, 0.8286, 0.7266], ["O", 0.5012, 0.8392, 0.6873], ["O", 0.6459, 0.8273, 0.9584], ["O", 0.5329, 0.1922, 0.9083], ["O", 0.5048, 0.0, 0.6445], ["O", 0.5843, 0.6742, 0.907], ["Nb", 0.5563, 0.8162, 0.8391], ["O", 0.8635, 0.8564, 0.9114], ["Zr", 0.181, 0.0552, 0.6731], ["O", 0.304, 0.4534, 0.7545], ["O", 0.5496, 0.7998, 0.8004], ["O", 0.3073, 0.9324, 0.8085], ["O", 0.6861, 0.4703, 0.9068], ["Nb", 0.4486, 0.6877, 0.9297], ["O", 0.205, 0.8509, 0.6438], ["O", 0.1472, 0.9838, 0.9121], ["O", 0.8386, 0.1612, 0.6447], ["O", 0.5778, 0.2338, 0.8516], ["Nb", 0.3394, 0.8599, 0.6696], ["Nb", 0.3269, 0.3518, 0.9419], ["O", 0.4795, 0.4989, 0.9601], ["Nb", 0.6789, 0.9954, 0.671], ["O", 0.6271, 0.6875, 0.6921], ["Nb", 0.8325, 0.4943, 0.9346], ["Zr", 0.164, 0.7379, 0.7971], ["O", 0.3211, 0.2047, 0.9622], ["O", 0.7131, 0.8091, 0.8531], ["O", 0.2948, 0.6844, 0.7777], ["O", 0.0417, 0.0347, 0.8528], ["Zr", 0.9057, 0.8722, 0.8307], ["O", 0.4833, 0.5304, 0.6441], ["Nb", 0.4517, 0.6318, 0.6718], ["Nb", 0.8259, 0.414, 0.7903], ["O", 0.1415, 0.8351, 0.9615], ["Zr", 0.7339, 0.5746, 0.6843], ["O", 0.1139, 0.5477, 0.8951], ["Nb", 0.8782, 0.7243, 0.7676], ["Nb", 0.0541, 0.7157, 0.7114], ["O", 0.0428, 0.0235, 0.6443], ["Zr", 0.8062, 0.974, 0.9355], ["O", 0.6622, 0.865, 0.642], ["O", 0.875, 0.8909, 0.7559], ["O", 0.5255, 0.0342, 0.9616], ["O", 0.789, 0.2229, 0.7848], ["O", 0.0118, 0.5146, 0.7886], ["O", 0.9974, 0.4838, 0.6436], ["O", 0.2165, 0.7211, 0.698], ["O", 0.3453, 0.6919, 0.6453], ["O", 0.2762, 0.8816, 0.8712], ["O", 0.1462, 0.3348, 0.6434], ["Zr", 0.5396, 0.2139, 0.6717], ["O", 0.7959, 0.522, 0.7621], ["O", 0.7428, 0.6806, 0.7977], ["O", 0.5822, 0.3849, 0.6926], ["O", 0.3575, 0.69, 0.9639], ["O", 0.0617, 0.7364, 0.7523], ["O", 0.814, 0.7042, 0.7236], ["O", 0.0171, 0.2079, 0.753], ["O", 0.0104, 0.8113, 0.7991], ["Zr", 0.1721, 0.3306, 0.7238], ["O", 0.4615, 0.5304, 0.8055], ["O", 0.8497, 0.6508, 0.961], ["O", 0.2935, 0.5016, 0.9214], ["O", 0.6697, 0.3192, 0.6418], ["O", 0.5593, 0.7021, 0.7463], ["O", 0.3336, 0.1651, 0.8618], ["O", 0.1478, 0.6609, 0.8364], ["O", 0.3543, 0.1724, 0.6461], ["O", 0.0263, 0.3485, 0.6992], ["O", 0.7964, 0.9657, 0.6955], ["Nb", 0.5201, 0.3046, 0.8805], ["O", 0.942, 0.6714, 0.912], ["O", 0.9703, 0.9608, 0.961], ["Zr", 0.4007, 0.0323, 0.8437], ["Zr", 0.7499, 0.6701, 0.8879], ["O", 0.6646, 0.1411, 0.6883], ["O", 0.1603, 0.3367, 0.9615], ["O", 0.0657, 0.2236, 0.9082], ["O", 0.5518, 0.9764, 0.8463], ["Nb", 0.8493, 0.0969, 0.7728], ["Nb", 0.6136, 0.4949, 0.8167], ["O", 0.6975, 0.3498, 0.9604], ["O", 0.3888, 0.7744, 0.9056], ["O", 0.5843, 0.4878, 0.8581]]}, "structure_after_r2scan": {"lattice_angstrom": [[9.567, 5.524, 0.0], [-9.567, 5.524, 0.0], [0.0, 0.0, 46.381]], "sites_fractional": [["Ga", 0.999, 0.5017, 0.6036], ["Ga", 0.1683, 0.8357, 0.6042], ["Ga", 0.004, 0.0018, 0.6058], ["Ga", 0.1676, 0.3335, 0.6035], ["Ga", 0.3339, 0.6693, 0.6049], ["Ga", 0.3378, 0.1707, 0.6059], ["Ga", 0.5009, 0.5044, 0.605], ["Ga", 0.6667, 0.835, 0.6035], ["Ga", 0.5004, 0.0001, 0.6041], ["Ga", 0.6697, 0.3355, 0.6039], ["Ga", 0.8301, 0.6653, 0.6072], ["Ga", 0.8317, 0.1631, 0.6032], ["N", 0.1671, 0.6677, 0.5912], ["N", 0.3352, 0.0034, 0.5909], ["N", 0.1711, 0.169, 0.5911], ["N", 0.3325, 0.5023, 0.5912], ["N", 0.4985, 0.8337, 0.5902], ["N", 0.5018, 0.338, 0.5915], ["N", 0.6672, 0.6686, 0.5911], ["N", 0.8377, 0.0005, 0.5908], ["N", 0.6671, 0.1656, 0.5905], ["N", 0.8346, 0.5031, 0.5908], ["N", 0.9989, 0.8317, 0.5922], ["N", 0.9985, 0.3325, 0.5907], ["Ga", 0.1671, 0.667, 0.549], ["Ga", 0.3338, 0.0009, 0.549], ["Ga", 0.1675, 0.1666, 0.5492], ["Ga", 0.3336, 0.5007, 0.549], ["Ga", 0.4996, 0.8334, 0.5486], ["Ga", 0.4997, 0.3339, 0.5493], ["Ga", 0.6671, 0.6667, 0.5492], ["Ga", 0.8344, 1.0, 0.5488], ["Ga", 0.6665, 0.1663, 0.5486], ["Ga", 0.8335, 0.5011, 0.549], ["Ga", 0.9991, 0.8326, 0.5497], ["Ga", 0.9997, 0.3332, 0.5487], ["N", 0.0, 0.5, 0.5351], ["N", 0.1667, 0.8333, 0.5351], ["N", 0.0, 0.0, 0.5351], ["N", 0.1667, 0.3333, 0.5351], ["N", 0.3333, 0.6667, 0.5351], ["N", 0.3333, 0.1667, 0.5351], ["N", 0.5, 0.5, 0.5351], ["N", 0.6667, 0.8333, 0.5351], ["N", 0.5, 0.0, 0.5351], ["N", 0.6667, 0.3333, 0.5351], ["N", 0.8333, 0.6667, 0.5351], ["N", 0.8333, 0.1667, 0.5351], ["Ga", 0.0, 0.5, 0.4929], ["Ga", 0.1667, 0.8333, 0.4929], ["Ga", 0.0, 0.0, 0.4929], ["Ga", 0.1667, 0.3333, 0.4929], ["Ga", 0.3333, 0.6667, 0.4929], ["Ga", 0.3333, 0.1667, 0.4929], ["Ga", 0.5, 0.5, 0.4929], ["Ga", 0.6667, 0.8333, 0.4929], ["Ga", 0.5, 0.0, 0.4929], ["Ga", 0.6667, 0.3333, 0.4929], ["Ga", 0.8333, 0.6667, 0.4929], ["Ga", 0.8333, 0.1667, 0.4929], ["N", 0.1667, 0.6667, 0.4791], ["N", 0.3333, 1.0, 0.4791], ["N", 0.1667, 0.1667, 0.4791], ["N", 0.3333, 0.5, 0.4791], ["N", 0.5, 0.8333, 0.4791], ["N", 0.5, 0.3333, 0.4791], ["N", 0.6667, 0.6667, 0.4791], ["N", 0.8333, 1.0, 0.4791], ["N", 0.6667, 0.1667, 0.4791], ["N", 0.8333, 0.5, 0.4791], ["N", 0.0, 0.8333, 0.4791], ["N", 1.0, 0.3333, 0.4791], ["Ga", 0.1667, 0.6667, 0.437], ["Ga", 0.3333, 1.0, 0.437], ["Ga", 0.1667, 0.1667, 0.437], ["Ga", 0.3333, 0.5, 0.437], ["Ga", 0.5, 0.8333, 0.437], ["Ga", 0.5, 0.3333, 0.437], ["Ga", 0.6667, 0.6667, 0.437], ["Ga", 0.8333, 1.0, 0.437], ["Ga", 0.6667, 0.1667, 0.437], ["Ga", 0.8333, 0.5, 0.437], ["Ga", 0.0, 0.8333, 0.437], ["Ga", 1.0, 0.3333, 0.437], ["N", 0.0, 0.5, 0.4232], ["N", 0.1667, 0.8333, 0.4232], ["N", 0.0, 0.0, 0.4232], ["N", 0.1667, 0.3333, 0.4232], ["N", 0.3333, 0.6667, 0.4232], ["N", 0.3333, 0.1667, 0.4232], ["N", 0.5, 0.5, 0.4232], ["N", 0.6667, 0.8333, 0.4232], ["N", 0.5, 0.0, 0.4232], ["N", 0.6667, 0.3333, 0.4232], ["N", 0.8333, 0.6667, 0.4232], ["N", 0.8333, 0.1667, 0.4232], ["Ga", 0.0, 0.5, 0.381], ["Ga", 0.1667, 0.8333, 0.381], ["Ga", 0.0, 0.0, 0.381], ["Ga", 0.1667, 0.3333, 0.381], ["Ga", 0.3333, 0.6667, 0.381], ["Ga", 0.3333, 0.1667, 0.381], ["Ga", 0.5, 0.5, 0.381], ["Ga", 0.6667, 0.8333, 0.381], ["Ga", 0.5, 0.0, 0.381], ["Ga", 0.6667, 0.3333, 0.381], ["Ga", 0.8333, 0.6667, 0.381], ["Ga", 0.8333, 0.1667, 0.381], ["N", 0.1667, 0.6667, 0.3672], ["N", 0.3333, 1.0, 0.3672], ["N", 0.1667, 0.1667, 0.3672], ["N", 0.3333, 0.5, 0.3672], ["N", 0.5, 0.8333, 0.3672], ["N", 0.5, 0.3333, 0.3672], ["N", 0.6667, 0.6667, 0.3672], ["N", 0.8333, 1.0, 0.3672], ["N", 0.6667, 0.1667, 0.3672], ["N", 0.8333, 0.5, 0.3672], ["N", 0.0, 0.8333, 0.3672], ["N", 1.0, 0.3333, 0.3672], ["H", 0.3333, 1.0, 0.3452], ["H", 0.1667, 0.1667, 0.3452], ["H", 0.3333, 0.5, 0.3452], ["H", 0.5, 0.8333, 0.3452], ["H", 0.6667, 0.6667, 0.3452], ["H", 0.6667, 0.1667, 0.3452], ["H", 0.8333, 0.5, 0.3452], ["H", 0.0, 0.8333, 0.3452], ["H", 1.0, 0.3333, 0.3452], ["Ga", 0.0016, 0.5003, 0.9986], ["Ga", 0.1661, 0.8318, 0.0008], ["Ga", 0.9968, 0.9941, 0.0007], ["Ga", 0.1634, 0.3317, 0.0015], ["Ga", 0.3342, 0.6674, 0.0018], ["Ga", 0.3312, 0.1658, 0.0005], ["Ga", 0.4991, 0.4993, 0.0006], ["Ga", 0.6599, 0.8297, 0.9995], ["Ga", 0.5014, 0.0009, 0.9996], ["Ga", 0.6695, 0.3332, 0.0003], ["Ga", 0.8343, 0.664, 0.0003], ["Ga", 0.8332, 0.1639, 0.9993], ["N", 0.1654, 0.6652, 0.0139], ["N", 0.3332, 0.0003, 0.0133], ["N", 0.1623, 0.1633, 0.014], ["N", 0.3324, 0.4978, 0.0146], ["N", 0.5003, 0.8356, 0.0148], ["N", 0.5015, 0.3329, 0.0134], ["N", 0.6665, 0.6656, 0.013], ["N", 0.83, 0.9957, 0.0134], ["N", 0.6694, 0.1678, 0.014], ["N", 0.8357, 0.4989, 0.0141], ["N", 0.9989, 0.8304, 0.0148], ["N", 0.9976, 0.3326, 0.0135], ["Ga", 0.1659, 0.6661, 0.0559], ["Ga", 0.3337, 0.0, 0.0557], ["Ga", 0.1658, 0.166, 0.056], ["Ga", 0.3333, 0.4998, 0.0563], ["Ga", 0.5006, 0.8344, 0.0562], ["Ga", 0.5007, 0.3334, 0.0558], ["Ga", 0.667, 0.667, 0.0556], ["Ga", 0.8326, 0.9995, 0.0556], ["Ga", 0.6673, 0.1669, 0.0557], ["Ga", 0.8341, 0.4999, 0.0558], ["Ga", 0.9997, 0.8329, 0.0562], ["Ga", 0.9991, 0.3334, 0.0557], ["N", 0.0, 0.5, 0.0698], ["N", 0.1667, 0.8333, 0.0698], ["N", 0.0, 0.0, 0.0698], ["N", 0.1667, 0.3333, 0.0698], ["N", 0.3333, 0.6667, 0.0698], ["N", 0.3333, 0.1667, 0.0698], ["N", 0.5, 0.5, 0.0698], ["N", 0.6667, 0.8333, 0.0698], ["N", 0.5, 0.0, 0.0698], ["N", 0.6667, 0.3333, 0.0698], ["N", 0.8333, 0.6667, 0.0698], ["N", 0.8333, 0.1667, 0.0698], ["Ga", 0.0, 0.5, 0.112], ["Ga", 0.1667, 0.8333, 0.112], ["Ga", 0.0, 0.0, 0.112], ["Ga", 0.1667, 0.3333, 0.112], ["Ga", 0.3333, 0.6667, 0.112], ["Ga", 0.3333, 0.1667, 0.112], ["Ga", 0.5, 0.5, 0.112], ["Ga", 0.6667, 0.8333, 0.112], ["Ga", 0.5, 0.0, 0.112], ["Ga", 0.6667, 0.3333, 0.112], ["Ga", 0.8333, 0.6667, 0.112], ["Ga", 0.8333, 0.1667, 0.112], ["N", 0.1667, 0.6667, 0.1258], ["N", 0.3333, 1.0, 0.1258], ["N", 0.1667, 0.1667, 0.1258], ["N", 0.3333, 0.5, 0.1258], ["N", 0.5, 0.8333, 0.1258], ["N", 0.5, 0.3333, 0.1258], ["N", 0.6667, 0.6667, 0.1258], ["N", 0.8333, 1.0, 0.1258], ["N", 0.6667, 0.1667, 0.1258], ["N", 0.8333, 0.5, 0.1258], ["N", 0.0, 0.8333, 0.1258], ["N", 1.0, 0.3333, 0.1258], ["Ga", 0.1667, 0.6667, 0.168], ["Ga", 0.3333, 1.0, 0.168], ["Ga", 0.1667, 0.1667, 0.168], ["Ga", 0.3333, 0.5, 0.168], ["Ga", 0.5, 0.8333, 0.168], ["Ga", 0.5, 0.3333, 0.168], ["Ga", 0.6667, 0.6667, 0.168], ["Ga", 0.8333, 1.0, 0.168], ["Ga", 0.6667, 0.1667, 0.168], ["Ga", 0.8333, 0.5, 0.168], ["Ga", 0.0, 0.8333, 0.168], ["Ga", 1.0, 0.3333, 0.168], ["N", 0.0, 0.5, 0.1818], ["N", 0.1667, 0.8333, 0.1818], ["N", 0.0, 0.0, 0.1818], ["N", 0.1667, 0.3333, 0.1818], ["N", 0.3333, 0.6667, 0.1818], ["N", 0.3333, 0.1667, 0.1818], ["N", 0.5, 0.5, 0.1818], ["N", 0.6667, 0.8333, 0.1818], ["N", 0.5, 0.0, 0.1818], ["N", 0.6667, 0.3333, 0.1818], ["N", 0.8333, 0.6667, 0.1818], ["N", 0.8333, 0.1667, 0.1818], ["Ga", 0.0, 0.5, 0.224], ["Ga", 0.1667, 0.8333, 0.224], ["Ga", 0.0, 0.0, 0.224], ["Ga", 0.1667, 0.3333, 0.224], ["Ga", 0.3333, 0.6667, 0.224], ["Ga", 0.3333, 0.1667, 0.224], ["Ga", 0.5, 0.5, 0.224], ["Ga", 0.6667, 0.8333, 0.224], ["Ga", 0.5, 0.0, 0.224], ["Ga", 0.6667, 0.3333, 0.224], ["Ga", 0.8333, 0.6667, 0.224], ["Ga", 0.8333, 0.1667, 0.224], ["N", 0.1667, 0.6667, 0.2378], ["N", 0.3333, 1.0, 0.2378], ["N", 0.1667, 0.1667, 0.2378], ["N", 0.3333, 0.5, 0.2378], ["N", 0.5, 0.8333, 0.2378], ["N", 0.5, 0.3333, 0.2378], ["N", 0.6667, 0.6667, 0.2378], ["N", 0.8333, 1.0, 0.2378], ["N", 0.6667, 0.1667, 0.2378], ["N", 0.8333, 0.5, 0.2378], ["N", 0.0, 0.8333, 0.2378], ["N", 1.0, 0.3333, 0.2378], ["H", 0.3333, 1.0, 0.2598], ["H", 0.1667, 0.1667, 0.2598], ["H", 0.3333, 0.5, 0.2598], ["H", 0.5, 0.8333, 0.2598], ["H", 0.6667, 0.6667, 0.2598], ["H", 0.6667, 0.1667, 0.2598], ["H", 0.8333, 0.5, 0.2598], ["H", 0.0, 0.8333, 0.2598], ["H", 1.0, 0.3333, 0.2598], ["O", 0.8002, 0.6428, 0.6456], ["Nb", 0.2433, 0.6952, 0.8719], ["Nb", 0.022, 0.8413, 0.9355], ["O", 0.8345, 0.146, 0.9594], ["O", 0.8922, 0.7242, 0.8568], ["O", 0.1941, 0.1883, 0.702], ["O", 0.8591, 0.0059, 0.8058], ["O", 0.3631, 0.3053, 0.9037], ["Zr", 0.164, 0.1299, 0.8852], ["O", 0.7066, 0.9722, 0.7468], ["O", 0.8597, 0.3478, 0.9164], ["O", 0.0026, 0.4959, 0.9581], ["O", 0.3187, 0.5035, 0.6952], ["O", 0.5746, 0.3438, 0.7945], ["Zr", 0.665, 0.1529, 0.9338], ["Zr", 0.0693, 0.3954, 0.9254], ["O", 0.7008, 0.0213, 0.9111], ["Nb", 0.9953, 0.332, 0.6604], ["O", 0.8009, 0.4853, 0.8225], ["O", 0.386, 0.6696, 0.8528], ["O", 0.3558, 0.0159, 0.6887], ["Nb", 0.4188, 0.6109, 0.7756], ["O", 0.0628, 0.8674, 0.6949], ["O", 0.9043, 0.5544, 0.696], ["Nb", 0.7227, 0.8234, 0.7267], ["O", 0.4993, 0.8364, 0.6872], ["O", 0.6427, 0.8207, 0.9592], ["O", 0.5408, 0.1895, 0.9074], ["O", 0.5044, 0.9992, 0.6446], ["O", 0.5896, 0.6777, 0.9077], ["Nb", 0.5583, 0.8129, 0.8389], ["O", 0.8663, 0.8532, 0.9114], ["Zr", 0.1788, 0.052, 0.6726], ["O", 0.3024, 0.4477, 0.7545], ["O", 0.5515, 0.7925, 0.8004], ["O", 0.3082, 0.9271, 0.8086], ["O", 0.6907, 0.4694, 0.9065], ["Nb", 0.4495, 0.6862, 0.9299], ["O", 0.2039, 0.8497, 0.6437], ["O", 0.1496, 0.9861, 0.9123], ["O", 0.8371, 0.1601, 0.6448], ["O", 0.58, 0.2358, 0.8506], ["Nb", 0.3379, 0.8575, 0.6696], ["Nb", 0.3276, 0.3491, 0.9414], ["O", 0.4789, 0.495, 0.9601], ["Nb", 0.6781, 0.9931, 0.6709], ["O", 0.6244, 0.6829, 0.6922], ["Nb", 0.8374, 0.4941, 0.935], ["Zr", 0.163, 0.7327, 0.7972], ["O", 0.3203, 0.2025, 0.962], ["O", 0.7142, 0.8034, 0.8531], ["O", 0.2948, 0.6765, 0.7787], ["O", 0.0438, 0.0327, 0.8525], ["Zr", 0.9081, 0.8693, 0.8309], ["O", 0.4825, 0.5282, 0.6442], ["Nb", 0.4497, 0.6293, 0.6718], ["Nb", 0.8217, 0.4081, 0.7894], ["O", 0.1428, 0.8337, 0.9616], ["Zr", 0.7315, 0.5707, 0.684], ["O", 0.1175, 0.5479, 0.8951], ["Nb", 0.878, 0.7194, 0.7675], ["Nb", 0.0503, 0.7123, 0.7111], ["O", 0.0394, 0.0203, 0.6443], ["Zr", 0.8024, 0.9631, 0.9361], ["O", 0.6604, 0.8621, 0.6419], ["O", 0.8717, 0.8865, 0.7561], ["O", 0.5277, 0.0323, 0.9614], ["O", 0.7925, 0.2187, 0.7842], ["O", 0.008, 0.5101, 0.7873], ["O", 0.9976, 0.4825, 0.6436], ["O", 0.2147, 0.7206, 0.6979], ["O", 0.3438, 0.6905, 0.6453], ["O", 0.2766, 0.8797, 0.8709], ["O", 0.1442, 0.3314, 0.6436], ["Zr", 0.538, 0.2115, 0.672], ["O", 0.7968, 0.5211, 0.7611], ["O", 0.7435, 0.6764, 0.7982], ["O", 0.5805, 0.381, 0.6934], ["O", 0.3535, 0.684, 0.9635], ["O", 0.0612, 0.7344, 0.752], ["O", 0.8155, 0.7027, 0.7232], ["O", 0.0158, 0.1979, 0.7526], ["O", 0.01, 0.8077, 0.7989], ["Zr", 0.1693, 0.3244, 0.724], ["O", 0.4627, 0.521, 0.8054], ["O", 0.8492, 0.6476, 0.961], ["O", 0.299, 0.4999, 0.9206], ["O", 0.6686, 0.3215, 0.6424], ["O", 0.5585, 0.6941, 0.7465], ["O", 0.3374, 0.1625, 0.8614], ["O", 0.1465, 0.6565, 0.8362], ["O", 0.3534, 0.17, 0.646], ["O", 0.0249, 0.3455, 0.6994], ["O", 0.7932, 0.9612, 0.6955], ["Nb", 0.526, 0.3038, 0.8807], ["O", 0.9484, 0.6699, 0.9125], ["O", 0.969, 0.9565, 0.9612], ["Zr", 0.4039, 0.0295, 0.8434], ["Zr", 0.7511, 0.6678, 0.8876], ["O", 0.6627, 0.1377, 0.6884], ["O", 0.1622, 0.3377, 0.9613], ["O", 0.0794, 0.2297, 0.9081], ["O", 0.5563, 0.9751, 0.8457], ["Nb", 0.848, 0.0889, 0.7727], ["Nb", 0.6176, 0.4906, 0.8164], ["O", 0.7, 0.3477, 0.9603], ["O", 0.3892, 0.7709, 0.905], ["O", 0.591, 0.4885, 0.8579]]}, "definitions": "The barrier for holes is the channel's valence edge less the insulator's, and that for electrons is the insulator's conduction edge less the channel's. By our own rule, the glass's valence edge passes over one filled level for every 20 anions, which in oxides usually puts it 0.2 to 0.7 eV under the highest, and with nitrogen can put it further. Its conduction edge passes over up to as many empty levels that are spread over fewer than ten atoms.", "run_times": ["r²SCAN and HSE06 on the channel's crystal (4 atoms): 11 s on 16 vCPUs (Intel Xeon).", "melt, quench and vibrations of the glass with PET-MAD, 6 runs (99 atoms): 1,714 to 1,851 s each on 4 vCPUs (AMD EPYC).", "r²SCAN relaxation of the glass in the DFT code, 6 runs (99 atoms): 218 to 491 s each on 16 vCPUs (Intel Xeon).", "levels of the glass in the DFT code, once with HSE06 and twice with dielectric-dependent PBE0, 6 runs (99 atoms): 232 to 501 s each on 16 vCPUs (AMD EPYC, Intel Xeon).", "melt and quench of the insulator on the channel with PET-MAD, 10 runs (276 atoms): 976 to 2,521 s each on 16 vCPUs (AMD EPYC, Intel Xeon).", "r²SCAN relaxation of the stack in the DFT code, 10 runs (366 atoms): 465 to 1,116 s each on 16 vCPUs (Intel Xeon)."]}